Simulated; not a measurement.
{"formula": "InAl", "space_group": "P2_1/m", "property": "Bader charges", "method": {"name": "r²SCAN, with Bader's analysis of the density", "program": "our DFT code", "known_error": "In our tests on over 100 crystals, our DFT code's and VASP's mean charges of an element differed by 0.01 e in the median, and by about 0.3 e at most, in perchlorates, where our DFT code's match a calculation with all the electrons."}, "notes": ["A Bader charge is not an oxidation state: in a salt it's usually smaller, and in an alloy it also counts how the atoms share the space.", "Our own script averages the atoms' charges, and gives any maximum of the density on a bond between two like atoms of a non-metal or metalloid to those atoms.", "Electrons between the atoms, as in an electride, count as an atom's unless the density has a maximum there."], "structure": {"cell": {"a": 3.033, "b": 3.069, "c": 9.219, "beta": 98.64}, "sites": [["In", "2e", 0.0816, 0.25, 0.1556], ["Al", "2e", 0.2964, 0.25, 0.5988]], "relaxed_in": "r²SCAN", "starting_structure": "a calculated one from the Alexandria database"}, "values": {"mean_charges_e": {"In": -0.09, "Al": 0.09}, "mean_basin_volumes_Å3": {"In": 24.7, "Al": 17.8}}, "ground_state": {"method": "r²SCAN", "program": "our DFT code", "energy_above_hull_meV_per_atom": 114, "magnetic_order": "none"}, "run_times": {"this_property": ["Our DFT code, r²SCAN single point with Bader charges (4 atoms, 2,376 k-points): 5 s on 16 vCPUs (AMD EPYC)."]}}